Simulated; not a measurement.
{"formula": "MoS2", "space_group": "R3m", "property": "a dopant's or impurity's charge states, levels and formation energy", "of": {"defect": "interstitial Ar"}, "series": ["Guests between the atoms in MoS2 (R3m)", "Ar between the atoms in different crystals"], "results": {"r²SCAN+rVV10": {"method": {"name": "r²SCAN+rVV10 supercell at one k-point, searched from several starting structures in PBEsol, corrected for its size, and set against HSE06's band edges, with the energies of the states that are stable or nearly so from a larger supercell of 96 atoms at four k-points", "program": "VASP 6.6.1 for the supercells and the alignment of the band edges, and our DFT code for the host's permittivities, gap in HSE06 and competing phases, with our own scripts for the search, the relaxations and the size correction", "known_error": "As it's run here, against 10 measured levels of interstitials (all in Si or Ge), this method was 0.08 eV off on average, or 7% of the gap (18% at worst), where guessing mid-gap is 27% off. Any that it didn't find in the gap (2) count as at its edge. That passed our mark. The tests of the method as it's run here weren't blind: the calculation, and our rules for which values count, were refined after results on those cases had been seen, though nothing was fitted to them. Formation energies were checked only for 8 interstitial 3d metals in Si, and were 0.43 eV (16%) from measured ones on average, and mostly too low.", "formation_energies": "They are VASP's, all lowered by 0.03 eV, which is our DFT code's difference from it on single points at a charge of 0, each with its own elements. That is because VASP's PAW files here are lighter."}, "values": {"host_band_gap_in_HSE06_eV": 1.43, "stable_charges": [0], "transition_levels": [], "formation_energy_with_fermi_level_at_valence_band_top_eV": {"0": 4.15}, "formation_energy_with_fermi_level_in_mid_gap_eV": 4.15, "growth_for_these_energies": {"favours_the_defect": "most", "chemical_potentials_from_elements_at_0_K_eV": {"Ar": 0.0}, "in_equilibrium_with": ["elemental Ar"]}}, "bader_charges": {"method": "Bader's partition of r²SCAN+rVV10's density in our DFT code, on VASP's structures and spins, in units of e. They are usually much smaller than formal charges.", "by_the_cell's_charge": {"0": {"guest": -0.01, "nearest_neighbours": [{"element": "S", "count": 6, "mean_charge": -0.65, "in_the_perfect_crystal": -0.66}]}}}, "second_code": {"method": "Our DFT code repeated the stable states in r²SCAN+rVV10 as single points on VASP's structures and spins, with its own PAW files and its own energies of the elements. It then searched each for a lower electronic state, with the spin free and the atoms held. The structures, the band edges, any change in a larger supercell and any hydrogen-like estimate are taken from the first calculation, so those aren't checked.", "formation_energy_from_the_elements_in_mid_gap": {"VASP_eV": 4.18, "dft_eV": 4.15, "difference_as_percent": -0.7}, "search_by_charge": {"0": "It found no state more than 0.05 eV lower."}}}, "HSE06": {"method": {"name": "HSE06 supercell at one k-point, with the atoms relaxed from where r²SCAN+rVV10 left them after a search in PBEsol, and corrected for its size, with r²SCAN+rVV10's changes of energy in a larger supercell of 96 atoms at four k-points", "program": "Our DFT code, after the semilocal runs in VASP 6.6.1, with our own scripts for the search, the relaxations and the size correction", "known_error": "As it's run here, against 9 measured levels of interstitials (all in Si or Ge), this method was 0.13 eV off on average, or 12% of the gap (28% at worst), where guessing mid-gap is 26% off. Any that it didn't find in the gap (2) count as at its edge. That missed our pass mark, since it lacked over a fifth of the levels. It gave no value for 1 more. The tests of the method as it's run here weren't blind: the calculation, and our rules for which values count, were refined after results on those cases had been seen, though nothing was fitted to them."}, "values": {"host_band_gap_eV": 1.3, "stable_charges": [0], "transition_levels": []}}, "DD-RSH-CAM": {"method": {"name": "DD-RSH-CAM supercell at one k-point, with the atoms relaxed from where r²SCAN+rVV10 left them after a search in PBEsol, and corrected for its size, with r²SCAN+rVV10's changes of energy in a larger supercell of 96 atoms at four k-points", "program": "Our DFT code, after the semilocal runs in VASP 6.6.1, with our own scripts for the search, the relaxations and the size correction", "known_error": "As it's run here, against 9 measured levels of interstitials (all in Si or Ge), this method was 0.23 eV off on average, or 20% of the gap (54% at worst), and mostly too high, where guessing mid-gap is 26% off. Any that it didn't find in the gap (2) count as at its edge. That missed our pass mark, since it lacked over a fifth of the levels. It gave no value for 1 more. The tests of the method as it's run here weren't blind: the calculation, and our rules for which values count, were refined after results on those cases had been seen, though nothing was fitted to them."}, "values": {"host_band_gap_eV": 1.32, "stable_charges": [0], "transition_levels": []}}}, "agreement": "The functionals r²SCAN+rVV10, HSE06 and DD-RSH-CAM agree that this defect stays neutral, with no donor or acceptor level. These results aren't independent: the hybrids start from r²SCAN+rVV10's structures and spins, or from each other's, and try no other charge, and r²SCAN+rVV10 takes HSE06's band edges.", "formation_energy_from_the_elements_in_mid_gap": {"about": "The guest comes from its element at 0 K, and any atom that it replaces returns to its own, so no compound limits their chemical potentials. The Fermi level is in the middle of HSE06's gap, and each method has its own lowest charge there. The elements have r²SCAN's structures and magnetic orders in each method, but for weak moments and moves worth under 0.05 eV, and any change that r²SCAN found in a larger supercell is added in each. Unless it's noted otherwise, the r²SCAN and rev-vdW-DF2 values are VASP's, shifted by our DFT code's difference from it on single points in r²SCAN. The HSE06 value comes from the same code and supercells as its levels, with no dispersion forces. The rev-vdW-DF2 value comes from single points in VASP on r²SCAN's structures and spins, at each charge within 0.5 eV of the lowest in r²SCAN. HSE06's and rev-vdW-DF2's formation energies haven't been checked against measurements.", "r²SCAN+rVV10": {"program": "VASP, shifted towards our DFT code", "charge": 0, "energy_eV": 4.15}, "HSE06": {"program": "our DFT code", "charge": 0, "energy_eV": 4.41, "by_charge_with_fermi_level_at_valence_band_top_eV": {"0": 4.41}}, "rev-vdW-DF2": {"program": "VASP, shifted towards our DFT code", "charge": 0, "energy_eV": 3.97}, "agreement": {"on_the_sign": "they agree", "spread_eV": 0.44, "spread_as_percent_of_the_mean_size": 11}}, "explaining_quantities": {"about": "These are for the first supercell, and the charges that came out stable, except those whose energy is only an estimate. Each functional relaxes from the last one's structure, and stops once it's predicted to gain under 8 meV more (16 in r²SCAN, after its first step), so distances may be a few hundredths of an Å off its own minimum, or still the last one's. One k-point can split bonds that should be equal, by as much as 6% for a soft centre in a narrow gap, and so a splitting of that size doesn't show a real distortion. A guest's move off its site may be false too. Orbitals are Kohn–Sham ones at the supercell's one k-point, which misses the band edges, and count from that functional's own valence-band top with no correction for the cell's charge, so they aren't transition levels. The nearest atoms needn't all be bonded.", "host_band_edges_on_r²SCAN+rVV10's_structure_with_the_mean_potentials_aligned": {"r²SCAN+rVV10": {"valence_band_top_eV": 0.0, "conduction_band_bottom_eV": 1.03}, "HSE06": {"valence_band_top_eV": -0.29, "conduction_band_bottom_eV": 1.14}}, "host_static_permittivity_in_r²SCAN_principal_values": [5.9, 14.9, 14.9], "r²SCAN+rVV10": {"moments_and_shares": "within VASP's atomic spheres", "by_charge": {"0": {"no_atom_moved_in_this_functional": true, "nearest_atoms_Å": {"S": [2.55, 2.57, 2.57, 2.63, 2.63, 2.63]}, "largest_move_of_a_host_atom_Å": 0.25, "the_cell's_moment_μB": 0, "highest_filled_orbital": {"eV": -0.52, "percent_on_the_guest": 0}, "lowest_empty_orbital": {"eV": 1.12, "percent_on_the_guest": 0}}}}, "HSE06": {"moments_and_shares": "Hirshfeld's and Voronoi's, in our DFT code", "by_charge": {"0": {"no_atom_moved_in_this_functional": true, "nearest_atoms_Å": {"S": [2.56, 2.58, 2.58, 2.65, 2.65, 2.65]}, "largest_move_of_a_host_atom_Å": 0.25, "the_cell's_moment_μB": 0, "highest_filled_orbital": {"eV": -0.59, "percent_on_the_guest": 0}, "lowest_empty_orbital": {"eV": 1.43, "percent_on_the_guest": 0}}}}, "DD-RSH-CAM": {"moments_and_shares": "Hirshfeld's and Voronoi's, in our DFT code", "by_charge": {"0": {"no_atom_moved_in_this_functional": true, "nearest_atoms_Å": {"S": [2.56, 2.58, 2.58, 2.65, 2.65, 2.65]}, "largest_move_of_a_host_atom_Å": 0.25, "the_cell's_moment_μB": 0, "highest_filled_orbital": {"eV": -0.57, "percent_on_the_guest": 0}, "lowest_empty_orbital": {"eV": 1.45, "percent_on_the_guest": 0}}}}}, "structure": {"host": {"relaxed_in": "r²SCAN+rVV10", "relaxed_by": "our DFT code", "cell": {"a": 3.175, "c": 18.585}, "sites": [["Mo", "3a", 0, 0, 0], ["S", "3a", 0, 0, 0.2497], ["S", "3a", 0, 0, 0.417]], "starting_structure": "a measured one from the Crystallography Open Database"}, "defect_in_r²SCAN+rVV10": {"supercell_vectors_Å": [[6.351, -3.667, -6.195], [0.0, 7.333, -6.195], [6.351, 3.667, 6.195]], "the_16_nearest_atoms_from_the_guest_by_charge_Å": {"0": [["S", 0.0, -1.93, -1.66], ["S", -1.68, 0.99, -1.67], ["S", 1.69, 0.98, -1.67], ["S", 1.62, -0.92, 1.86], ["S", -1.61, -0.92, 1.87], ["S", 0.0, 1.87, 1.86], ["Mo", 0.0, 0.01, 3.39], ["Mo", -1.59, -0.91, -3.11], ["Mo", 1.6, -0.91, -3.12], ["Mo", 0.0, 1.86, -3.12], ["S", -3.08, -1.77, -1.42], ["S", 3.09, -1.77, -1.42], ["S", 0.0, 3.57, -1.41], ["S", 0.0, -3.57, 1.65], ["S", -3.1, 1.8, 1.66], ["S", 3.11, 1.8, 1.66]]}}}, "notes": {"on all the methods": ["Charges from +2 to −2 were calculated, in a supercell of 48 atoms whose images lie 9.6 Å apart. There, at one mean-value k-point, away from Γ, VASP relaxed 57 defect structures with PBEsol, and then, with r²SCAN+rVV10, the best at each charge that the defect held. A relaxation stops, often at its first step in the second functional, once it is predicted to gain under 4 meV more in the first or 8 meV in the second (16 after its first step), and that gain is counted. One that runs out of steps may have up to 50 meV left. The size correction (after Kumagai and Oba) uses a static permittivity of 5.9 to 14.9 by axis. That correction takes the crystal as uniform, and served for the search's comparisons of sites, structures and spins in PBEsol and r²SCAN+rVV10, and for relaxation energies. For the formation energies and levels it was then replaced, in each functional and supercell, by a like correction for a Gaussian charge in a stack of dielectric slabs, one for each layer, with 0.7 Å of vacuum between them and the same overall permittivities. That includes a dipole across the nearest gap between layers, whose size was matched to the far atoms' potentials. None of the tests against measurements used the slabs. Of the structures in PBEsol, 24 began from random places, at a charge of 0. An earlier best structure at each such charge was also relaxed further in PBEsol, towards a tolerance of 0.2 meV. Where PBEsol left other forms near the best there, the lowest few were relaxed in r²SCAN+rVV10 too. Last, four in PBEsol began from the best structure of a nearby charge. That stage found no clearly lower state that is counted.", "Each layer's mean position in its plane was held, since in a supercell one defect can make whole layers slide, as it couldn't in a large crystal.", "Only its likeliest places and some random ones were calculated, so a lower one may have been missed.", "A guest that takes a host atom's site, and leaves that atom between the others, can count as this defect too, but the search often misses such forms. The values aren't compared with those of the two as separate defects, which may cost less.", "Only the nearest neighbours are listed, so longer bonds may be left out.", "Every value leaves out spin–orbit coupling, which in r²SCAN+rVV10 narrows the host's gap by 0.03 eV (3%).", "The host was relaxed with its symmetry kept. On a coarser k-mesh that both codes took, VASP's gap with the supercell's PAW files differs from our DFT code's in HSE06 by +0.014 eV (+1.0%), and in DD-RSH-CAM by +0.005 eV (+0.4%).", "DD-RSH-CAM's share of exact exchange comes from the electronic permittivity in r²SCAN, and wasn't made self-consistent. Fitted to the screening in the random-phase approximation on r²SCAN's bands, its inverse range is 1.39 Å⁻¹.", "The search can still miss a lower structure. In 91 settled defects of a random sample, twelve further random starting structures at each charge that they held lowered the least energy at some Fermi level by over 0.1 eV in 11, in r²SCAN's first supercell. The median of those falls was 0.4 eV (17% of the gap), and the largest 1.9 eV. Counting unstable charges too, 27 of 424 states fell by over 0.1 eV. This record's search had one more round than was tested there, and how often that still misses a structure wasn't measured.", "To scale any error here, 0.1 eV is 7% of this crystal's gap in HSE06. The tests and other runs of ours that the methods' notes cite mostly used earlier builds of the programs."], "on r²SCAN+rVV10": ["Aligned by the mean electrostatic potential, HSE06's valence-band top lies 0.29 eV below r²SCAN+rVV10's, and its conduction-band bottom 0.11 eV above r²SCAN+rVV10's, whose gap is 1.03 eV with the supercell's settings. Unless it is said below, a deep level stays put while those edges move, so its depth changes by that edge's shift.", "With r²SCAN+rVV10, VASP also relaxed the states that are stable or nearly so in a larger supercell, of 96 atoms whose images lie 12.7 Å apart, and corrected them likewise. That changed their energies by −0.39 eV at 0. In that cell they and the perfect crystal were last relaxed with four k-points in place of one, which by itself changed their energies by up to 0.02 eV. The results include those changes, while the structures are the first cell's. Any other charge takes the change of the nearest one that was repeated. Counting from the valence-band top, the first cell alone gave no level in the gap. A still larger cell might move the formation energy by up to as much again, either way.", "The defect is neutral at every Fermi level, with no level in the gap.", "At a charge of 0, it has 6 S at 2.55 to 2.63 Å.", "With the Fermi level at the valence-band top, the formation energy is 6.16 eV at a charge of +2, 5.83 eV at +1, 8.26 eV at −1 and 9.57 eV at −2. By these runs those charges are never stable, and in a larger cell the defect may not keep them.", "The supercell's shape and volume were held, and the strain around this Ar reaches its images, so the formation energies may be too high or too low.", "The chemical potentials rest on energies at 0 K in r²SCAN+rVV10, by our DFT code, of the elements, the host and any competing phases, each relaxed within its symmetry and searched for lower magnetic states in small cells. Those phases were picked from lists of known and predicted crystals by earlier calculations and learned potentials' estimates, so one may have been missed. Unmeasured cells that seem to be only the host with a little of the guest weren't counted."], "on HSE06": ["Our DFT code then relaxed the perfect cell and five of the defect's structures in HSE06, on the same lattice but without dispersion forces. The perfect cell's atoms moved by up to 0.02 Å, which gained 0.12 eV, and the defect's structures were given the same moves beforehand. The valence-band top and the gap of 1.30 eV are HSE06's by our DFT code for the crystal's own cell, whose atoms were relaxed likewise, but on a k-mesh and with its symmetry kept. That narrowed the gap by 0.13 eV.", "At each structure's end our DFT code searched for a lower electronic state, with the net spin free. The atoms were held in that search, so it can miss a state that is lower only once they have moved. At a charge of −2 the state that counts is that search's, with opposed moments and no net spin, and lies 0.04 eV below the state with no net spin from which the search began, which is part of its gain on relaxing.", "With r²SCAN+rVV10, VASP also relaxed the states that are stable or nearly so in a larger supercell, of 96 atoms whose images lie 12.7 Å apart, and corrected them likewise. That changed their energies by −0.39 eV at 0. In that cell they and the perfect crystal were last relaxed with four k-points in place of one, which by itself changed their energies by up to 0.02 eV. HSE06 wasn't run in that cell, and its energies at those charges are given the same changes. Any other charge takes the change of the nearest one that was repeated.", "The defect is neutral at every Fermi level, with no level found in the gap. No positive state was found to be stable in the gap. No negative state was found to be stable in the gap.", "Counting from the valence-band top, the study from r²SCAN+rVV10's energies, in HSE06's gap of 1.43 eV on r²SCAN's structure, has no level in the gap.", "At a charge of 0, it has 6 S at 2.56 to 2.65 Å.", "The defect's own relaxation in HSE06 gained 0.03 eV at +2, 0.02 eV at +1, 0.00 eV at 0, 0.04 eV at −1 and 0.06 eV at −2."], "on DD-RSH-CAM": ["Our DFT code then relaxed the perfect cell and five of the defect's structures in DD-RSH-CAM, on the same lattice but without dispersion forces. The perfect cell's atoms moved by up to 0.02 Å, which gained 0.13 eV, and the defect's structures were given the same moves beforehand. The valence-band top and the gap of 1.32 eV are DD-RSH-CAM's by our DFT code for the crystal's own cell, whose atoms were relaxed likewise, but on a k-mesh and with its symmetry kept. That narrowed the gap by 0.13 eV. DD-RSH-CAM's share of exact exchange falls from 100% at short range to 8% at long range, which is the inverse of the crystal's electronic permittivity, and is half way between at 0.3 Å. Where a band edge is made of d levels whose shell isn't full, DD-RSH-CAM's gap can be far too wide: by 1 to 3 eV in the monoxides from MnO to NiO (Liu et al., 2020, J. Phys.: Condens. Matter 32, 015502). In our tests it is 0.7 eV too wide in TiO₂, whose shell is empty, and in LiCoO₂, whose cobalt has no moment, it is 6.5 eV where HSE06 gives 4.2.", "At each structure's end our DFT code searched for a lower electronic state, with the net spin free. The atoms were held in that search, so it can miss a state that is lower only once they have moved. At a charge of −2 the state that counts is that search's, with opposed moments and no net spin, and lies 0.08 eV below the state with no net spin from which the search began, which is part of its gain on relaxing.", "With r²SCAN+rVV10, VASP also relaxed the states that are stable or nearly so in a larger supercell, of 96 atoms whose images lie 12.7 Å apart, and corrected them likewise. That changed their energies by −0.39 eV at 0. In that cell they and the perfect crystal were last relaxed with four k-points in place of one, which by itself changed their energies by up to 0.02 eV. DD-RSH-CAM wasn't run in that cell, and its energies at those charges are given the same changes. Any other charge takes the change of the nearest one that was repeated.", "The defect is neutral at every Fermi level, with no level found in the gap. No positive state was found to be stable in the gap. No negative state was found to be stable in the gap.", "Counting from the valence-band top, the study from r²SCAN+rVV10's energies, in HSE06's gap of 1.4 eV, has no level in the gap.", "At a charge of 0, it has 6 S at 2.56 to 2.65 Å.", "The defect's own relaxation in DD-RSH-CAM gained 0.02 eV at +2, 0.02 eV at +1, 0.00 eV at 0, 0.05 eV at −1 and 0.09 eV at −2."]}, "run_times": ["HSE06 single point, with a search for lower states, in our DFT code (48 atoms): 13 s on one H100.", "HSE06 relaxation, with a search for lower states, in our DFT code (48 atoms): 10 s on one H200.", "HSE06 band edges of the host in our DFT code, 2 runs (3 atoms): 6 to 12 s each on 16 vCPUs (AMD EPYC).", "HSE06 relaxation of the host's own cell in our DFT code (3 atoms): 12 s on 8 vCPUs (AMD EPYC).", "HSE06 relaxation, with a search for lower states, in our DFT code, 5 runs (49 atoms): 176 to 1,679 s each on 8 vCPUs (AMD EPYC, Intel Xeon).", "DD-RSH-CAM single point, with a search for lower states, in our DFT code (48 atoms): 26 s on one H200.", "DD-RSH-CAM relaxation, with a search for lower states, in our DFT code (48 atoms): 13 s on one H200.", "DD-RSH-CAM band edges of the host in our DFT code, 2 runs (3 atoms): 7 to 18 s each on 16 vCPUs (AMD EPYC).", "DD-RSH-CAM relaxation of the host's own cell in our DFT code (3 atoms): 15 s on 8 vCPUs (Intel Xeon).", "DD-RSH-CAM relaxation, with a search for lower states, in our DFT code, 5 runs (49 atoms): 264 to 1,581 s each on 8 vCPUs (AMD EPYC, Intel Xeon).", "HSE06 single point of a reference in our DFT code (1 atoms): 5 s on 8 vCPUs (AMD EPYC).", "r²SCAN+rVV10 single point, with a search for lower states, in our DFT code, 2 runs (48 to 49 atoms): 67 to 77 s each on 8 vCPUs (AMD EPYC).", "r²SCAN+rVV10 single point of a reference in our DFT code (1 atoms): 8 s on 8 vCPUs (AMD EPYC)."]}